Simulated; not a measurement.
{"material": "amorphous Sn₆₃Ga₃₂Zn₅ oxide", "family": "amorphous oxide semiconductors", "design": {"base": "Sn", "second": "Zn", "second_percent": 5, "third": "Ga", "third_percent": 32, "fourth": null, "fourth_percent": 0}, "nominal_atomic_percent": {"Ga": 11.47, "O": 64.16, "Sn": 22.58, "Zn": 1.79}, "method": "The learned potential PET-MAD-S 1.6 cooled 6 melts of about 101 atoms (starting temperature 3200 to 4300 K) at 70 to 240 K/ps, with its pressure corrected to DFT's, to 45% of their starting temperature, and then to 300 K in a few ps. r²SCAN+rVV10 then relaxed each glass's atoms and volume at 0 K. Springs kept the hot anions from pairing. So fast a quench leaves more disorder than a real glass has, and the composition may really crystallise or unmix. VASP then calculated the cells in r²SCAN+rVV10 at one k-point, without spin. A cell counts as relaxed if no force is over 0.15 eV/Å. A learned potential proposes how the ions follow a strain or a field, and directions in which it slides are pinned. That can leave one cell's modulus a fifth too high. The moduli are Voigt's averages, an upper bound. Neighbours are counted within 1.32 times the cation's usual distance to its three nearest anions, and their means are over the cations. The mean bond length averages each kind of bond's median. The formation energy is from the elements' crystals and molecules, whose runs had their own cutoff and k-meshes, with no correction. The electrons' responses are plain r²SCAN's. ε∞ is from our DFT code, by perturbation theory on a 3×3×3 mesh, with the cells as VASP had relaxed them. The ions' part of κ is VASP's, with Born charges from a finite field at one k-point. The spectrum is VASP's, of independent electrons on a 3×3×3 mesh, with the empty bands raised by HSE06's shift. Tauc's line is fitted where α is 30,000 to 200,000 per cm, and no gap is given where it ends well below the cells' lowest transitions. The index is at 633 nm, from our DFT code's ε∞, with that spectrum's dispersion.", "check_against_measurements": {"summary": "Against measurements on dense films and bulk glasses of oxides and oxynitrides, this method's mean error, and its root-mean-square error in a change, were: density 1% low and 5% (45 cases); Young's modulus 18% low and 21% (29 cases); index 1% high and 3% (34 cases); dielectric constant κ 3% low and 37% (76 cases); Tauc gap 13% low and 23% (31 cases, and 1 with no value). Over amorphous materials of all sorts, they were 1% high and 2% for 50 bond lengths, and 1% high and 13% for 53 coordination numbers. No formation energy or thermal conductivity was compared. Those cases had ε∞ from VASP's finite field at one k-point, so the index and κ with our DFT code's ε∞ haven't been compared with measurements.", "properties": {"density": {"bar": "met", "least_change_taken_as_resolved": "12%"}, "Young's modulus": {"bar": "missed, with an error in a change of 21% (23% among films), against a bar of 11% and 64% for predicting no change", "least_change_taken_as_resolved": "26%"}, "refractive index": {"bar": "missed, with an error in a change of 4.1% among films, against a bar of 3.5% and 19% for predicting no change", "least_change_taken_as_resolved": "7%"}, "dielectric constant κ": {"bar": "missed, with an error in a change of 37% (45% among films), against a bar of 15% and 90% for predicting no change", "least_change_taken_as_resolved": "57%"}, "mean bond length": {"bar": "missed, with an error in a change of 2.7% among films, against a bar of 2% and 22% for predicting no change", "least_change_taken_as_resolved": "4%"}, "mean coordination number": {"bar": "missed, with an error in a change of 13% (15% among films), against a bar of 10% and 69% for predicting no change", "least_change_taken_as_resolved": "17%"}}}, "density_g_per_cm3": {"mean": 6.266, "standard_error": 0.047, "cells": 6}, "youngs_modulus_gpa": {"mean": 133.829, "standard_error": 6.098, "cells": 6}, "refractive_index": {"mean": 2.088, "standard_error": 0.003, "cells": 4}, "static_dielectric_constant": {"mean": 14.244, "standard_error": 0.427, "cells": 4}, "mean_coordination": {"mean": 5.491, "standard_error": 0.037, "cells": 6}, "mean_bond_length_angstrom": {"mean": 2.022, "standard_error": 0.003, "cells": 6}, "formation_energy_ev_per_atom": {"mean": -1.811, "standard_error": 0.008, "cells": 6}, "reuss_lower_bound_on_youngs_modulus_gpa": 127.426, "neighbours": {"Ga": {"O": {"number": 4.814, "median_distance_angstrom": 1.914}}, "O": {"Ga": {"number": 0.864, "median_distance_angstrom": 1.914}, "Sn": {"number": 2.069, "median_distance_angstrom": 2.067}, "Zn": {"number": 0.136, "median_distance_angstrom": 2.042}}, "Sn": {"O": {"number": 5.891, "median_distance_angstrom": 2.067}}, "Zn": {"O": {"number": 4.818, "median_distance_angstrom": 2.042}}}, "notes_on_the_results": {"remarks": ["1 of the 6 melts showed Bragg peaks at first, and ended amorphous only when cooled again, faster.", "HSE06's highest filled and lowest empty levels at Γ, which may be a defect's, lie 2.40, 2.24, 2.44, 2.51 eV apart in the cells. It puts the six levels on each side of the gap 1.16 eV further apart, on average, than r²SCAN does.", "No Tauc gap is given, since the fitted line ends below the cells' lowest transitions.", "The cells' own indices are 2.087, 2.092, 2.081, 2.092, and those cells' mean density is 6.256 g/cm³."]}, "run_times": ["r²SCAN response to a field in our DFT code, 4 runs (98 to 103 atoms): 26 to 34 s each on one H100."]}